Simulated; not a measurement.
{"formula": "Sr3In2F12", "space_group": "P4/mbm", "property": "dielectric response", "method": {"name": "r²SCAN perturbation theory, at 0 K", "program": "dft", "known_error": "In our tests against measurements, in r²SCAN, electronic permittivities of main-group and closed-shell compounds were typically 4% too high (65 crystals), and static ones under 20 were 4% off (85, mostly measured at room temperature)."}, "notes": ["The indices and the reflectance, at normal incidence, hold well below the gap and above the vibrations, and the polarisability is by Clausius and Mossotti's relation. A single permittivity is a mean over directions, and the single index and the reflectance follow from the mean electronic permittivity. The principal indices are listed lowest first, and the birefringence is their spread.", "Tensors have x along a and y in the plane of a and b, and a Born tensor is that of the atom at its site's listed position, with a row for each direction of the field. An element's sites are numbered in the structure's order.", "The listed frequencies are harmonic, at Γ and transverse, with each degenerate set given once. Stability away from Γ wasn't calculated.", "The remaining notes are on the crystal's structure and ground state.", "The gap of a halide in r²SCAN is typically 25 to 35% too narrow, by our tests."], "structure": {"cell": {"a": 9.121, "c": 5.453}, "sites": [["Sr", "2a", 0, 0, 0], ["Sr", "4h", 0.1786, 0.6786, 0.5], ["In", "4g", 0.3647, 0.8647, 0], ["F", "4f", 0, 0.5, 0.2384], ["F", "4g", 0.1949, 0.6949, 0], ["F", "16l", 0.0587, 0.2162, 0.264]], "relaxed_in": "r²SCAN", "starting_structure": "a calculated one from the Open Quantum Materials Database"}, "values": {"static_permittivity": 12.8, "electronic_permittivity": 2.37, "ionic_permittivity": 10.4, "refractive_index": 1.54, "principal_refractive_indices": [1.539, 1.541, 1.541], "birefringence": 0.001, "reflectance_below_the_gap": 0.045, "electronic_polarisability_Å3_per_formula_unit": 17.0, "static_permittivity_tensor": [[13.5, 0, 0], [0, 13.5, 0], [0, 0, 11.3]], "electronic_permittivity_tensor": [[2.37, 0, 0], [0, 2.37, 0], [0, 0, 2.37]], "born_charges_e": [{"site": "Sr1", "mean": 2.46, "tensor": [[2.66, 0.01, 0], [-0.01, 2.66, 0], [0, 0, 2.06]]}, {"site": "Sr2", "mean": 2.53, "tensor": [[2.39, 0.07, 0], [0.07, 2.39, 0], [0, 0, 2.8]]}, {"site": "In", "mean": 3.15, "tensor": [[3.25, 0.13, 0], [0.13, 3.25, 0], [0, 0, 2.96]]}, {"site": "F1", "mean": -1.15, "tensor": [[-1.18, 0.18, 0], [0.18, -1.18, 0], [0, 0, -1.09]]}, {"site": "F2", "mean": -1.17, "tensor": [[-1.2, -0.26, 0], [-0.26, -1.2, 0], [0, 0, -1.11]]}, {"site": "F3", "mean": -1.15, "tensor": [[-1.13, -0.07, 0.07], [-0.06, -1.16, 0.03], [0.07, 0.06, -1.15]]}], "infrared_active_frequencies_cm-1": [71, 98, 102, 103, 106, 113, 160, 173, 177, 197, 212, 253, 256, 283, 289, 309, 313, 352, 421, 425, 459, 489], "permittivity_that_each_adds": [0.34, 3.29, 0.11, 1.28, 0.05, 2.29, 0.08, 0.05, 0.06, 1.62, 0.07, 0.0, 0.44, 0.05, 0.3, 0.06, 0.0, 0.01, 0.06, 0.14, 0.08, 0.0], "other_optical_frequencies_cm-1": [71, 78, 85, 89, 93, 98, 98, 100, 103, 107, 108, 131, 133, 137, 153, 158, 161, 163, 163, 177, 191, 194, 201, 222, 223, 236, 239, 250, 274, 274, 285, 293, 302, 305, 310, 321, 329, 341, 347, 350, 357, 361, 361, 396, 399, 403, 441, 442, 484, 485, 486], "highest_polar_longitudinal_frequency_cm-1": 490}, "ground_state": {"method": "r²SCAN", "program": "dft", "energy_above_hull_meV_per_atom": 16, "magnetic_order": "none"}, "notes_on_the_results": {"notes": ["Of the 10.4 that the ions add to the mean permittivity, 3.29 comes from the vibration at 98 cm⁻¹ (kinetic energy 67% Sr, 21% F and 12% In), 2.29 from that at 113 cm⁻¹ (62% Sr and 29% F) and 1.62 from that at 197 cm⁻¹ (68% F and 25% In). The lowest vibration that adds 0.1 or more is at 71 cm⁻¹ (49% In, 30% Sr and 21% F), and adds 0.34. The polar vibrations' mean frequency, weighted by what each adds and taken over inverse squares, is 115 cm⁻¹.", "The lowest optical vibration's kinetic energy is 49% In, 30% Sr and 21% F, and the highest one's 99% F.", "The structure's symmetry forbids piezoelectricity."]}, "run_times": {"this_property": ["r²SCAN DFPT Γ-point phonons, permittivity and Born charges with their ground state (34 atoms, 24 k-points, further k-points of its own for the field's response): 1.8 min on 16 vCPUs (Intel Xeon)."]}}